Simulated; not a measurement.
{"formula": "HgH4TeO6", "space_group": "Pna2_1", "property": "orbital make-up of the electronic states", "method": {"name": "r²SCAN+rVV10, with Löwdin's projections of the states", "program": "our DFT code", "known_error": "In our tests on 61 crystals, our DFT code and VASP agreed within 0.05 eV on a centre and 1 point on a share nine times in ten, but another choice of orbitals often changes a share by 10 to 60% of itself, and typically moves a centre by 0.1 eV, or by 0.3 for an early metal's d and 0.7 for a metal's p."}, "notes": ["Our DFT code projects the states on free atoms' orbitals, made orthogonal by Löwdin's method, and our own script averages over energy, so counts and shares are approximate.", "A shell's centre is the mean energy of the middle 80% of its filled states, over all its element's atoms, and its marks are the means around their 10% and 90% points. Its count includes its share of the bonds, so a formally empty shell has one too.", "What a shell has below the lowest energy that is counted, as in the 2s bands of N, O and F, is left out, so its count can be short.", "Energies are from the valence-band top, and states are counted down to −12 eV, or −17 for Hg 5d and Te 5s. A shell may have gaps between its marks, so its centre is a mean and needn't be a level. Weight in a distant band can pull a mark far out, and the centre too.", "The shares of the highest filled and the lowest empty state are means over any states that are degenerate with them. Those within 0.3 eV can differ, since a flatter band nearby can outweigh that state.", "These states are calculated without spin–orbit coupling, which would split Hg 5d and Te 5p.", "The remaining notes are on the crystal's structure and ground state.", "The gap in r²SCAN+rVV10 is typically 20 to 30% too narrow, by our tests."], "caution": "Some of these results are doubtful; see the notes after them.", "values": {"filled_shells": {"Hg 5d": {"electrons_per_atom": 9.8, "centre_eV": -4.54, "lower_mark_eV": -5.9, "upper_mark_eV": -2.3}, "H 1s": {"electrons_per_atom": 0.3, "centre_eV": -6.2, "lower_mark_eV": -8.9, "upper_mark_eV": -3.7}, "Te 5s": {"electrons_per_atom": 0.7, "centre_eV": -10.14, "lower_mark_eV": -10.4, "upper_mark_eV": -7.6}, "Te 5p": {"electrons_per_atom": 1.3, "centre_eV": -5.76, "lower_mark_eV": -7.3, "upper_mark_eV": -2.9}, "O 2p": {"electrons_per_atom": 5.0, "centre_eV": -2.74, "lower_mark_eV": -6.8, "upper_mark_eV": -0.5}}, "shares_within_0.3_eV_of_the_valence_band_top_percent": {"O 2p": 84, "Hg 5d": 9, "the rest": 6}, "shares_within_0.3_eV_of_the_conduction_band_bottom_percent": {"O 2p": 29, "Te 5s": 16, "H 1s": 9, "Hg 5d": 6, "the rest": 40}, "shares_of_the_highest_filled_state_percent": {"O 2p": 84, "Hg 5d": 8, "the rest": 7}, "shares_of_the_lowest_empty_state_percent": {"O 2p": 27, "Te 5s": 16, "H 1s": 10, "Hg 5d": 7, "the rest": 41}}, "structure": {"cell": {"a": 10.469, "b": 6.089, "c": 7.958}, "sites": [["Hg", "4a", 0.0134, 0.1336, 0], ["H", "4a", 0.0892, 0.4992, 0.2769], ["H", "4a", 0.1436, 0.2833, 0.5721], ["H", "4a", 0.2105, 0.863, 0.7508], ["H", "4a", 0.24, 0.9212, 0.2824], ["Te", "4a", 0.1411, 0.6389, 0.9905], ["O", "4a", 0.0144, 0.8209, 0.0929], ["O", "4a", 0.0142, 0.4428, 0.906], ["O", "4a", 0.1249, 0.8045, 0.7844], ["O", "4a", 0.1549, 0.4574, 0.1894], ["O", "4a", 0.2211, 0.9629, 0.4005], ["O", "4a", 0.2317, 0.3418, 0.5787]], "relaxed_in": "r²SCAN+rVV10", "starting_structure": "a calculated one from the Materials Project"}, "ground_state": {"method": "r²SCAN+rVV10", "program": "our DFT code", "energy_above_hull_meV_per_atom": 0, "magnetic_order": "none"}, "notes_on_the_results": {"notes": ["The rest of the states lies in shells that aren't named, such as most elements' outer s, or in no orbital, as between the atoms. At the conduction-band bottom it is so large that the named shells are a poor description. Most metals' empty p shells aren't projected on, so their neighbours' counts and shares take in part of that weight.", "The remaining notes are on the crystal's structure and ground state.", "Learned potentials relaxed some other structures of this formula and put them higher, and DFT didn't calculate them, so one may still be lower."]}, "run_times": {"this_property": ["Our DFT code, r²SCAN+rVV10 single point with density of states (48 atoms, 48 k-points, 378-point k-mesh for the density of states): 2.0 min on 16 vCPUs (AMD EPYC)."]}}